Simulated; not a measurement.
{"material": "amorphous SiO₂/largely crystalline HfO₂ with an oxide layer of 50% La and 50% Ra", "family": "dipole layers between amorphous silica and largely crystalline hafnia", "design": {"dopant": "La", "codopant": "Ra", "share": 50}, "added_cations_1e14_per_cm2": {"La": 3.63, "Ra": 3.63}, "method": "Learned potentials made this structure. NEP89 quenched the two films, and PET-MAD relaxed them, and then, with every mass set to 25 u, melted the middle of the stack at 5000 K, held it at 3200 K for 4.5 ps, cooled it to 1400 K in 9 ps and then to 100 K, and relaxed it. r²SCAN at 500 eV (PAW, Γ point, dipole correction) then relaxed it for up to 12 steps, towards 0.12 eV/Å. Atoms tagged 0 stayed where the potentials put them, and those tagged 2 moved as one body. The undoped stacks' and crystalline oxides' values were calculated beforehand in the DFT code, with the same PAW files. A threshold shift is the vacuum step of a blank, which is the same stack with a layer of HfO₂, less this stack's.", "check_against_measurements": "This method missed its check: for six elements, differences between mean shifts were 0.32 V off, where 0.25 was allowed and predicting no change gives 0.44. That supports a large change's direction, and not its size. The other quantities are unchecked. No measured shift was compared for Ra.", "limits": "There is no silicon channel, gate metal or fixed charge, and the layer was put at the interface by hand. The potentials have no explicit long-range electrostatics. PET-MAD's energies favour large dipoles more than r²SCAN's do, so it probably exaggerates differences between layers. The slab's free faces can set its gap. The melt's height is fixed by an assumed volume for each oxide, which the added thickness mostly repeats.", "note": "This is one small glass. Its step scatters from glass to glass by 0.6 to 1.2 V, depending on the layer, so only the mean of many is a prediction. A state's shares are as the DFT code divides it among the atoms, and another division would give other shares.", "zero_of_the_shifts": "The blank only adds HfO₂ to HfO₂, which should shift nothing, yet its vacuum step lies 0.26 ± 0.05 V from that of the stack with no layer, for an unknown cause. So the zero of these shifts is unsure by about that much, and those from the blank were mostly more negative than the measured ones.", "threshold_shift_of_all_cells_V": {"mean": -1.103, "standard_error": 0.084, "cells": 127, "mean_from_the_stack_with_no_layer": -0.842}, "r2SCAN": {"vacuum_step_hafnia_less_silica_eV": -0.745, "slab_gap_eV": 4.222, "highest_filled_state_shares": {"O": 0.95, "Si": 0.0, "Hf": 0.04, "La": 0.0, "Ra": 0.01}, "lowest_empty_state_shares": {"O": 0.54, "Si": 0.01, "Hf": 0.42, "La": 0.01, "Ra": 0.02}, "threshold_shift_V": -1.113, "largest_force_left_eV_per_angstrom": 0.077, "dopants": {"La": {"effective_coordination_number": 4.91, "oxygen_bond_angstrom": 2.391, "share_of_its_oxygens_on_Si": 0.68, "share_of_its_oxygens_on_Hf": 0.47}, "Ra": {"effective_coordination_number": 5.79, "oxygen_bond_angstrom": 2.808, "share_of_its_oxygens_on_Si": 0.33, "share_of_its_oxygens_on_Hf": 0.79}}, "Si_O_Si_bridges": 40, "oxygens_on_one_Si": 16, "O_O_bonds": 0}, "structure_from_the_learned_potentials": {"cell_angstrom": [10.5, 10.5, 30.0], "elements": "O O Si O Si O O O O O Si Si O O O O O O O Si O O Si O O O O O Si O O O O Si O Si O Si O O Si O O O Si O O O Si O Si Si Si Si Si O O O O O O O O O Si Si Si Si O Si O Si Hf O O O Hf Hf O O O O O O Hf Hf O O O O O O O O O O O O O O O Hf Hf O O Hf Hf O O Hf Hf O O O Hf O O Hf Hf Hf O Hf O O O O O Hf O O Hf Hf O Hf O O O O Hf Hf O O Hf Hf O O O O La O O Ra Ra O O O La O Ra Ra La La", "tags": "000100110111100000111011001101010000010101100100101111111100111110000000112212212121222121111221222222112111122221221122112121122211211112121112111111111111111111", "positions_angstrom": [[3.497, 2.172, 6.339], [4.709, 10.22, 8.666], [0.591, 2.062, 8.701], [7.417, 2.562, 9.365], [2.102, 1.363, 6.349], [1.678, 7.81, 5.241], [1.012, 1.986, 10.275], [3.104, 3.309, 11.154], [9.574, 1.588, 8.357], [8.708, 0.7, 10.642], [6.073, 3.4, 9.222], [1.421, 6.912, 14.42], [5.605, 3.82, 10.714], [1.025, 2.388, 5.684], [9.637, 4.157, 6.432], [4.038, 8.484, 5.893], [7.383, 0.137, 8.308], [5.687, 0.768, 6.499], [7.988, 6.1, 12.436], [4.242, 4.458, 11.353], [10.268, 5.899, 10.256], [10.448, 8.305, 8.974], [4.533, 10.128, 10.264], [10.37, 6.472, 14.644], [1.365, 6.654, 7.622], [8.922, 6.267, 8.053], [8.205, 7.603, 10.216], [2.264, 7.773, 9.934], [2.509, 8.99, 5.999], [7.345, 8.823, 12.378], [2.26, 10.498, 5.474], [3.19, 0.497, 10.574], [4.19, 7.248, 8.27], [8.236, 1.189, 9.176], [9.948, 6.637, 5.706], [6.011, 10.142, 7.64], [7.526, 5.428, 6.012], [3.828, 7.291, 9.855], [5.747, 3.474, 6.414], [4.512, 8.528, 10.654], [4.978, 2.168, 6.954], [9.863, 7.867, 12.231], [2.105, 5.98, 13.267], [4.911, 2.234, 8.597], [9.001, 5.64, 6.561], [8.835, 4.467, 14.836], [5.216, 6.1, 6.374], [1.629, 1.094, 7.898], [2.386, 1.828, 11.174], [0.963, 3.523, 8.061], [5.101, 9.008, 14.992], [9.468, 6.991, 9.378], [9.444, 5.634, 15.756], [6.54, 10.205, 12.525], [8.302, 7.597, 11.86], [3.963, 5.855, 10.573], [6.433, 8.783, 15.92], [2.056, 1.35, 12.647], [6.573, 4.87, 8.467], [2.074, 9.091, 7.552], [9.012, 2.977, 12.205], [5.746, 0.179, 11.172], [9.979, 0.479, 12.899], [7.427, 1.029, 12.886], [8.889, 1.362, 12.157], [6.244, 4.941, 6.86], [4.938, 7.596, 6.902], [1.471, 7.997, 8.547], [6.199, 8.6, 7.174], [1.042, 6.544, 6.023], [1.518, 5.007, 5.739], [0.704, 3.779, 6.459], [4.632, 1.142, 19.318], [4.571, 0.01, 21.105], [6.315, 6.55, 22.943], [9.815, 4.027, 22.754], [6.384, 4.205, 19.802], [8.064, 5.435, 23.236], [8.06, 9.314, 24.689], [4.66, 7.585, 14.35], [6.314, 4.026, 22.752], [9.763, 1.595, 20.064], [2.814, 6.55, 22.945], [6.489, 6.416, 18.86], [4.564, 5.436, 23.235], [1.063, 0.187, 23.221], [8.067, 6.875, 24.756], [3.009, 2.387, 19.853], [9.813, 1.307, 22.935], [1.578, 1.869, 17.171], [6.114, 10.208, 18.922], [2.504, 5.701, 19.155], [0.813, 3.448, 19.322], [4.562, 9.315, 24.693], [4.564, 6.874, 24.759], [8.311, 4.557, 20.584], [6.311, 9.278, 22.74], [4.562, 4.061, 24.705], [9.814, 6.553, 22.934], [4.562, 1.619, 24.75], [9.814, 9.281, 22.738], [6.315, 8.025, 24.326], [4.398, 6.473, 19.143], [5.886, 5.487, 15.62], [2.814, 9.276, 22.739], [6.433, 6.988, 16.847], [9.916, 3.417, 20.791], [1.185, 0.215, 21.1], [4.572, 5.137, 20.957], [1.063, 5.435, 23.234], [9.814, 8.023, 24.321], [1.065, 4.061, 24.706], [1.063, 1.619, 24.752], [5.935, 2.388, 20.14], [2.814, 8.024, 24.326], [2.813, 1.302, 22.934], [4.444, 7.277, 17.357], [5.608, 3.615, 16.758], [9.814, 2.769, 24.334], [6.314, 2.768, 24.332], [3.747, 4.044, 15.699], [1.223, 1.362, 19.029], [8.062, 4.061, 24.708], [7.944, 0.066, 21.158], [2.812, 4.026, 22.75], [8.311, 8.45, 19.985], [8.412, 6.645, 16.504], [4.562, 0.186, 23.22], [1.059, 6.874, 24.756], [6.313, 1.302, 22.938], [3.98, 5.743, 14.578], [2.714, 4.23, 20.574], [8.063, 1.619, 24.754], [2.707, 9.224, 20.669], [4.719, 4.462, 18.468], [4.431, 8.072, 20.35], [0.918, 4.946, 21.215], [1.062, 9.314, 24.692], [9.806, 9.874, 20.452], [8.063, 0.189, 23.22], [4.959, 1.832, 17.428], [7.211, 3.671, 18.002], [6.497, 9.235, 20.57], [2.814, 2.768, 24.33], [6.321, 2.657, 15.16], [2.841, 10.394, 18.995], [1.513, 8.504, 14.215], [5.463, 10.04, 13.729], [0.93, 9.52, 12.208], [10.45, 5.15, 16.914], [10.406, 10.255, 18.538], [3.604, 1.54, 14.727], [1.948, 8.812, 17.003], [3.913, 9.762, 15.752], [2.321, 6.397, 15.701], [4.612, 4.686, 12.915], [1.975, 4.211, 17.253], [0.988, 8.322, 20.198], [7.884, 0.983, 17.404], [9.74, 6.491, 19.213], [10.255, 5.17, 12.297], [7.109, 3.923, 13.471]]}, "structure_after_r2SCAN": {"cell_angstrom": [10.5, 10.5, 30.0], "elements": "O O Si O Si O O O O O Si Si O O O O O O O Si O O Si O O O O O Si O O O O Si O Si O Si O O Si O O O Si O O O Si O Si Si Si Si Si O O O O O O O O O Si Si Si Si O Si O Si Hf O O O Hf Hf O O O O O O Hf Hf O O O O O O O O O O O O O O O Hf Hf O O Hf Hf O O Hf Hf O O O Hf O O Hf Hf Hf O Hf O O O O O Hf O O Hf Hf O Hf O O O O Hf Hf O O Hf Hf O O O O La O O Ra Ra O O O La O Ra Ra La La", "tags": "000100110111100000111011001101010000010101100100101111111100111110000000112212212121222121111221222222112111122221221122112121122211211112121112111111111111111111", "positions_angstrom": [[3.497, 2.172, 6.339], [4.709, 10.22, 8.666], [0.591, 2.062, 8.701], [7.417, 2.568, 9.337], [2.102, 1.363, 6.349], [1.678, 7.81, 5.241], [0.976, 1.97, 10.268], [3.091, 3.293, 11.051], [9.574, 1.588, 8.357], [8.687, 0.743, 10.665], [6.072, 3.401, 9.226], [1.302, 7.06, 14.41], [5.593, 3.822, 10.716], [1.025, 2.388, 5.684], [9.637, 4.157, 6.432], [4.038, 8.484, 5.893], [7.383, 0.137, 8.308], [5.687, 0.768, 6.499], [7.84, 6.194, 12.374], [4.202, 4.45, 11.312], [10.203, 5.939, 10.284], [10.448, 8.305, 8.974], [4.486, 10.133, 10.255], [10.243, 6.655, 14.646], [1.365, 6.654, 7.622], [8.922, 6.267, 8.053], [8.147, 7.673, 10.155], [2.262, 7.77, 9.924], [2.509, 8.99, 5.999], [7.223, 8.904, 12.323], [2.26, 10.498, 5.474], [3.118, 0.469, 10.525], [4.19, 7.248, 8.27], [8.236, 1.189, 9.176], [9.948, 6.637, 5.706], [6.011, 10.142, 7.64], [7.526, 5.428, 6.012], [3.822, 7.297, 9.852], [5.747, 3.474, 6.414], [4.51, 8.534, 10.645], [4.978, 2.168, 6.954], [9.732, 7.962, 12.202], [1.94, 6.096, 13.251], [4.911, 2.234, 8.597], [9.001, 5.64, 6.561], [8.76, 4.635, 14.724], [5.216, 6.1, 6.374], [1.629, 1.094, 7.898], [2.366, 1.823, 11.141], [0.963, 3.523, 8.061], [4.971, 9.08, 14.958], [9.433, 7.021, 9.385], [9.32, 5.771, 15.721], [6.42, 10.282, 12.523], [8.181, 7.68, 11.809], [3.945, 5.843, 10.523], [6.315, 8.863, 15.892], [2.017, 1.371, 12.606], [6.573, 4.87, 8.467], [2.074, 9.091, 7.552], [8.881, 3.064, 12.197], [5.66, 0.259, 11.154], [9.873, 0.619, 12.974], [7.318, 1.099, 12.869], [8.785, 1.452, 12.176], [6.244, 4.941, 6.86], [4.938, 7.596, 6.902], [1.471, 7.997, 8.547], [6.199, 8.6, 7.174], [1.042, 6.544, 6.023], [1.518, 5.007, 5.739], [0.704, 3.779, 6.459], [4.433, 1.366, 19.346], [4.366, 0.24, 21.132], [6.124, 6.776, 22.965], [9.624, 4.253, 22.775], [6.262, 4.37, 19.675], [7.874, 5.661, 23.257], [7.87, 9.54, 24.711], [4.56, 7.654, 14.299], [6.124, 4.252, 22.773], [9.622, 1.79, 20.122], [2.624, 6.776, 22.967], [6.34, 6.525, 18.816], [4.373, 5.662, 23.257], [0.872, 0.414, 23.243], [7.877, 7.101, 24.777], [2.793, 2.641, 19.833], [9.623, 1.533, 22.957], [1.414, 2.088, 17.159], [5.923, 10.453, 18.947], [2.348, 5.917, 19.139], [0.61, 3.683, 19.322], [4.371, 9.541, 24.715], [4.374, 7.1, 24.78], [8.151, 4.724, 20.514], [6.121, 9.504, 22.762], [4.372, 4.287, 24.726], [9.624, 6.779, 22.955], [4.371, 1.845, 24.772], [9.624, 9.507, 22.76], [6.124, 8.251, 24.348], [4.257, 6.666, 19.147], [5.734, 5.541, 15.552], [2.624, 9.502, 22.761], [6.265, 7.041, 16.793], [9.744, 3.614, 20.813], [0.997, 0.426, 21.129], [4.368, 5.373, 20.94], [0.872, 5.661, 23.256], [9.624, 8.249, 24.342], [0.874, 4.288, 24.728], [0.873, 1.845, 24.774], [5.663, 2.644, 20.194], [2.624, 8.25, 24.348], [2.623, 1.528, 22.956], [4.319, 7.396, 17.324], [5.398, 3.682, 16.726], [9.624, 2.995, 24.355], [6.123, 2.994, 24.353], [3.559, 4.154, 15.639], [1.013, 1.585, 19.005], [7.872, 4.287, 24.73], [7.766, 0.3, 21.182], [2.622, 4.252, 22.772], [8.114, 8.681, 19.965], [8.254, 6.748, 16.459], [4.372, 0.412, 23.241], [0.869, 7.1, 24.777], [6.123, 1.528, 22.959], [3.828, 5.823, 14.527], [2.522, 4.467, 20.589], [7.873, 1.845, 24.776], [2.52, 9.463, 20.683], [4.546, 4.654, 18.373], [4.219, 8.302, 20.293], [0.731, 5.18, 21.234], [0.872, 9.54, 24.714], [9.624, 10.103, 20.417], [7.873, 0.415, 23.242], [4.685, 1.954, 17.412], [7.009, 3.724, 17.938], [6.349, 9.491, 20.577], [2.623, 2.994, 24.351], [6.191, 2.704, 15.156], [2.642, 10.643, 19.016], [1.4, 8.646, 14.186], [5.344, 10.128, 13.718], [0.785, 9.627, 12.209], [10.305, 5.271, 16.881], [10.205, 10.471, 18.51], [3.232, 1.6, 14.908], [1.841, 8.938, 17.091], [3.811, 9.805, 15.758], [2.207, 6.55, 15.676], [4.485, 4.715, 12.877], [1.86, 4.406, 17.281], [0.819, 8.554, 20.188], [7.5, 0.843, 17.054], [9.632, 6.681, 19.182], [10.093, 5.269, 12.37], [6.954, 3.984, 13.498]]}, "run_times": ["melt and quench of 2 cells with the learned potential PET-MAD, 64 runs (162 atoms): 2,928 to 5,736 s each on 4 vCPUs (AMD EPYC, Intel Xeon).", "r²SCAN relaxation, 128 runs (162 atoms): 255 to 2,929 s each on 16 vCPUs (AMD EPYC, Intel Xeon).", "HSE06 single point, 4 runs (162 atoms): 498 to 577 s each on 16 vCPUs (AMD EPYC)."]}